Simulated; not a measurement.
{"formula": "C10H6Cl6CoN2", "space_group": "P-4b2", "property": "band gap and magnetic moments under pressure", "method": {"name": "r²SCAN+rVV10, from cells of slightly less and more volume with the shape and atoms relaxed, at 0 K", "program": "dft", "known_error": "In our tests of r²SCAN on nine mostly stiff crystals without moments, the gap's dE/d ln V was on average 1.0 eV from the measured one and its dE/dP 7 meV per GPa, though a soft crystal's error per GPa can be many times that, and those tests say nothing of a magnet's slopes."}, "notes": ["Its molecules, chains or layers are only weakly bound to one another, so the modulus, and any slope per GPa, is rough.", "The remaining notes are on the crystal's structure and ground state.", "Without a U, the gap in r²SCAN+rVV10 of a compound with moments on an open d shell can be several times too narrow.", "r²SCAN+rVV10 can choose the wrong magnetic order, or give one to a crystal that really has none."], "caution": "Some of these results are doubtful; see the notes after them.", "values": {"gap_slope_with_pressure_meV_per_GPa": -34.0, "gap_slope_with_log_volume_eV": 0.59, "least_direct_gap_slope_with_log_volume_eV": 0.59, "log_moment_slope_with_log_volume": 0.02, "hydrostatic_bulk_modulus_GPa": 17.3}, "structure": {"cell": {"a": 13.591, "c": 3.597}, "sites": [["Co", "2c", 0, 0.5, 0], ["C", "4g", 0.243, 0.743, 0], ["C", "8i", 0.0901, 0.296, 0.1025], ["C", "8i", 0.1614, 0.223, 0.1103], ["N", "4g", 0.3882, 0.8882, 0], ["H", "4g", 0.1867, 0.6867, 0], ["H", "8i", 0.015, 0.281, 0.1841], ["Cl", "4h", 0.0861, 0.5861, 0.5], ["Cl", "8i", 0.1066, 0.87, 0.7389]], "relaxed_in": "r²SCAN+rVV10", "starting_structure": "a measured one from the Crystallography Open Database"}, "ground_state": {"method": "r²SCAN+rVV10", "program": "dft", "energy_above_hull_meV_per_atom": 232, "band_gap_eV": 1.73, "magnetic_order": "antiferromagnetic"}, "notes_on_the_results": {"notes": ["With 2% less and more volume (steps of 0.02 in ln V), and the shape and atoms relaxed, in the same magnetic order, the pressure changes by +0.38 and −0.32 GPa, which is a bulk modulus of 17.3 GPa. Each 1% of volume changes a by 0.37% and c by 0.26%.", "The r²SCAN+rVV10 gap changes by −12 meV when squeezed and by +11 meV when stretched, so dE/d ln V is 0.59 eV and dE/dP is −34.0 meV per GPa.", "The gap stays direct, so the least direct gap has nearly the same slope.", "The integral of the spin density's size, which is 0.12 μB per atom, changes by −0.05% when squeezed and by +0.05% when stretched, so d ln m/d ln V is 0.02.", "A slope of under 1 eV in the volume is within the method's error, so even its sign is unsure.", "The remaining notes are on the crystal's structure and ground state.", "In its magnetic order, a distortion strains the crystal by up to 0.3% and shifts atoms by up to 0.03 Å, which is averaged out in the structure that is given."]}, "run_times": {"this_property": ["r²SCAN+rVV10 relaxation in a fixed cell, 7 runs (100 atoms, 40 k-points, spin-polarised): from 2.2 min (1 step) to 8.0 min (7 steps) on 16 vCPUs (AMD EPYC), summing to 34 min.", "r²SCAN+rVV10 single point with band energies, 3 runs (100 atoms, 40 k-points, bands at 19 k-points, spin-polarised): 2.2 to 2.5 min each on 16 vCPUs (AMD EPYC), summing to 7.1 min.", "Together these used 11 vCPU-hours."]}}